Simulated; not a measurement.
{"step": "acac* → CH3C(O)CHC(CH2)O* + H*", "abbreviations": {"acac": "acetylacetonate, C5H7O2"}, "face": "Al₃Sc(111)", "about": "Part of a network of reactions for the thermal atomic layer deposition of Al3Sc on itself. The slab was cut from the crystal at rev-vdW-DF2's lattice (a = 4.094 Å), and is 7.3 Å thick, with its lowest 50% of atoms held and Al and Sc outermost. In rev-vdW-DF2 it had the lowest surface energy of 9 endings of 5 low-index faces that aren't polar, each in its smallest cell, at chemical potentials midway between those of the film's equilibria with its two neighbouring solids. In rev-vdW-DF2's tests of this slab with Cl, CO and an adatom, a finer k-mesh than the energies' moved an energy of adsorption by up to 0.03 eV (2.3%), a wider cell (where the site was the same) by 0.04 eV (2.8%), and more held layers by 0.11 eV (7.6%), where the percentages are of those energies' mean size.", "method": "Plane-wave PAW DFT in our DFT code. rev-vdW-DF2 made the structures and vibrations, from starts that learned potentials proposed, and r²SCAN+rVV10, optB88-vdW and RPBE are single points on those structures. optB88-vdW is close kin to rev-vdW-DF2, so their agreement shows little, and RPBE has no dispersion, so it binds large fragments too weakly. A star marks what is adsorbed. Each fragment is alone in its cell on a clean face, where a film that grows is crowded and rough. Energies are electronic, with no zero-point energy unless they say so. The slab is Al48Sc16, with its lowest 32 atoms held, in a cell of 1.16 nm² by 25 Å, with a dipole correction. Its k-mesh is 2×2 shifted for structures and 3×3 shifted for energies, which are extrapolated from a Gaussian smearing of 0.2 eV. Each energy had a search for lower electronic states. rev-vdW-DF2's also tested for a magnet, and the other methods have spin only where it found one. Wavenumbers are with the slab held still, so by the reduced mass the stretch of a bond to one of its atoms is too low, by up to about half where that atom is much the lighter. Reactants and products are each at their lowest found, and apart, from runs that aren't among those timed here. Atoms count as bonded within 1.22 times the sum of their covalent radii plus 0.1 Å, and hollows of different stacking aren't told apart.", "search": "The learned potential PET-MAD began 18 scans and 40 guesses with the bonds half made, and refined the lowest, which it also tried at 24 other places. Another learned potential climbed from 32 copies of the lowest tops. DFT tried 3 of the lowest paths, and a lower one may exist. Moves between sites and conformers are taken to be faster than the step. One calculator jumped between all these structures, which is the likely cause of any warning on its trajectory's energy.", "known_errors": ["Against 15 barriers of small molecules on Ru, Rh, Ir and NiAl, derived from measurements (three are those of functionals that match molecular beams, one of them RPBE), the mean absolute error was 0.41 eV (46% of the mean size) in rev-vdW-DF2, 0.50 (55%) in r²SCAN+rVV10, 0.35 (39%) in optB88-vdW and 0.16 (18%) in RPBE. On average rev-vdW-DF2 put the 7 from the gas 0.56 eV (77%) too low, the 5 splittings on the surface 0.29 eV (31%) too low and the 3 recombinations 0.28 eV (22%) too high. In rev-vdW-DF2, 29 differences between them of over 0.2 eV (0.87 on average) were 58% off, and 86% had the right sign. So rev-vdW-DF2 missed our pass mark (0.2 eV and 25%, with differences under 50% off and 85% right in sign). RPBE met it. Trends between faces are barely tested. No measured case had a halogen, a precursor or a large ligand, or was on Mo or a silicide.", "A random 162 steps were searched again on PET-MAD alone, about three times as hard and from another seed. In rev-vdW-DF2 its top was over 0.1 eV lower (about 14% of a typical barrier) in 24, and that much higher in 11. Only 10 of the lower ones were converged saddles that lead to the products, and those were at most 0.5 eV lower.", "As a test of the program alone, VASP made r²SCAN+rVV10 single points on the same structures for 1099 steps of smaller fragments without spin. Its barriers differed from our DFT code's by a mean 0.004 eV (0.6% of their mean size), and by at most 0.03."], "outcome": "The top is a saddle that was converged on DFT's forces, with a negative curvature along its mode. DFT relaxations from its two sides gave the structures before and after it. Those could stop at 0.05 eV/Å, so either may be a shelf and no true minimum.", "top_above_the_reactants_eV": {"rev-vdW-DF2": 0.77, "r²SCAN+rVV10": 0.78, "optB88-vdW": 0.81, "RPBE": 1.09, "range": "0.32 eV, 37% of their mean size (0.04 eV without RPBE)"}, "reaction_energy_eV": {"rev-vdW-DF2": -0.06, "r²SCAN+rVV10": -0.15, "optB88-vdW": -0.1, "RPBE": 0.2, "range": "0.35 eV, 275% of their mean size (0.09 eV without RPBE)", "signs": "differ, but only by RPBE's"}, "rates": {"about": "By transition-state theory, at kT/h over the highest in free energy of the top and the two sides, with no tunnelling, diffusion or count of equivalent paths. Where two fragments meet, a constant is per site, and is to be multiplied by both coverages. The adsorbate's atoms vibrate harmonically on a rigid slab, with imaginary modes and those under 50 cm⁻¹ raised to that, which understates the entropy of what is loosely bound.", "°C": [200, 300, 400], "forward": {"rev-vdW-DF2_zero_point_change_to_the_top_eV": -0.18, "rev-vdW-DF2_prefactor_over_the_top_at_300_°C_per_s": "1.4e+12", "log10_rate_constant_per_s": {"rev-vdW-DF2": [5.8, 7.0, 7.8], "r²SCAN+rVV10": [5.7, 6.9, 7.7], "optB88-vdW": [5.5, 6.7, 7.5], "RPBE": [2.4, 4.2, 5.4], "range": [3.4, 2.8, 2.4], "range_without_RPBE": [0.3, 0.3, 0.3]}}, "backward": {"rev-vdW-DF2_zero_point_change_to_the_top_eV": -0.04, "rev-vdW-DF2_prefactor_over_the_top_at_300_°C_per_s": "4.3e+12", "log10_rate_constant_per_s": {"rev-vdW-DF2": [4.1, 5.6, 6.7], "r²SCAN+rVV10": [3.1, 4.8, 6.0], "optB88-vdW": [3.3, 5.0, 6.2], "RPBE": [3.6, 5.2, 6.3], "range": [1.0, 0.8, 0.7], "range_without_RPBE": [1.0, 0.8, 0.7]}}}, "in_rev-vdW-DF2": {"apart": {"acac*": "O to 1 Al and 1 Sc (×2)", "CH3C(O)CHC(CH2)O*": "O to 2 Al and 1 Sc; O to 1 Al and 1 Sc", "H*": "H to 2 Al and 1 Sc"}, "along_the_path": {"before": {"eV_against_the_top_on_the_structures_mesh": -0.78, "parting_C10–H12_Å": 1.11, "bonded": "O to 1 Al and 1 Sc (×2)"}, "top": {"eV_against_the_top_on_the_structures_mesh": 0.0, "parting_C10–H12_Å": 1.53, "bonded": "O to 1 Al and 1 Sc; C to 1 Sc (×2); H to 1 Sc; O to 2 Al and 1 Sc"}, "after": {"eV_against_the_top_on_the_structures_mesh": -0.77, "parting_C10–H12_Å": 3.29, "bonded": "O to 1 Al and 1 Sc; H to 2 Al and 1 Sc; O to 2 Al and 1 Sc"}}, "at_the_top": {"bonds_to_the_slab_Å": {"O6–Al(s)": [1.94], "O6–Sc(s)": [2.15], "C9–Sc(s)": [2.77], "C10–Sc(s)": [2.52], "H12–Sc(s)": [2.03], "O14–Al(s)": [1.96, 2.07], "O14–Sc(s)": [2.23]}, "own_bonds_Å": {"C1–C5": 1.49, "C5–O6": 1.34, "C5–C7": 1.38, "C7–C9": 1.41, "C9–C10": 1.41, "C9–O14": 1.41}, "bader_charge_e": -2.15, "bader_charges_e": {"C1": 0.02, "C5": 0.56, "O6": -1.37, "C7": -0.01, "C9": 0.41, "C10": -0.14, "O14": -1.46}, "work_function_eV": {"clean": 4.43, "with_it": 3.63}, "d_band_centre_of_the_bonded_atoms_when_clean_eV": 1.95, "largest_move_of_a_slab_atom_Å": 0.22, "wavenumbers_cm-1": "1138i 42 101 125 147 184 191 216 226 292 327 413 429 445 509 548 637 695 773 794 848 917 977 1006 1015 1062 1145 1226 1266 1323 1351 1356 1407 1416 1465 1540 2806 2891 2944 3040 3083 3092", "structure_Å": "C1 0.00 0.00 3.50; H2 -1.03 -0.02 3.08; H3 -0.03 0.38 4.53; H4 0.35 -1.05 3.52; C5 0.88 0.82 2.62; O6 0.93 0.40 1.35; C7 1.53 1.96 3.04; H8 1.32 2.33 4.04; C9 2.46 2.71 2.28; C10 2.80 4.07 2.42; H11 3.83 4.34 2.10; H12 2.04 4.99 1.46; H13 2.48 4.58 3.33; O14 2.89 2.16 1.06; Sc(s) 0.11 -0.97 -0.10; Al(s) 1.46 1.54 -0.13; Sc(s) 2.96 4.07 -0.09; Al(s) 4.51 1.45 -0.02"}}, "run_times": ["a search for a fragment's poses with the learned potential PET-MAD (78 atoms): 840 s on 16 vCPUs (AMD EPYC).", "a search for a step's saddles with the learned potential PET-MAD (78 atoms): 492 s on 16 vCPUs (AMD EPYC).", "rev-vdW-DF2 search for a saddle and its ends in our DFT code, with the learned potential PET-MAD choosing the steps (78 atoms): 478 s on 16 vCPUs (AMD EPYC).", "rev-vdW-DF2 relaxation of a slab in our DFT code (64 atoms): 17 s on 16 vCPUs (AMD EPYC).", "rev-vdW-DF2 single point on a slab in our DFT code, with a search for lower electronic states, 3 runs (64 to 78 atoms): 14 to 153 s each on 16 vCPUs (AMD EPYC).", "r²SCAN+rVV10 single point on a slab in our DFT code, with a search for lower electronic states, 2 runs (64 to 78 atoms): 59 to 275 s each on 16 vCPUs (AMD EPYC, Intel Xeon).", "optB88-vdW single point on a slab in our DFT code, with a search for lower electronic states, 2 runs (64 to 78 atoms): 23 to 40 s each on 16 vCPUs (AMD EPYC, Intel Xeon).", "RPBE single point on a slab in our DFT code, with a search for lower electronic states, 2 runs (64 to 78 atoms): 12 to 29 s each on 16 vCPUs (AMD EPYC, Intel Xeon).", "searches for saddles and their ends with a learned potential, and not DFT (78 atoms): 24 s on one shared H100.", "rev-vdW-DF2 force constants of an adsorbate by finite differences in our DFT code, 3 runs (78 atoms): 274 to 639 s each on 16 vCPUs (AMD EPYC, Intel Xeon)."]}